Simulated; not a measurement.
{"formula": "ZrNiRhPd", "space_group": "Pmmm", "property": "orbital make-up of the electronic states", "method": {"name": "r²SCAN, with Löwdin's projections of the states", "program": "our DFT code", "known_error": "In our tests on 61 crystals, our DFT code and VASP agreed within 0.05 eV on a centre and 1 point on a share nine times in ten, but another choice of orbitals often changes a share by 10 to 60% of itself, and typically moves a centre by 0.1 eV, or by 0.3 for an early metal's d and 0.7 for a metal's p."}, "notes": ["Our DFT code projects the states on free atoms' orbitals, made orthogonal by Löwdin's method, and our own script averages over energy, so counts and shares are approximate.", "A shell's centre is the mean energy of the middle 80% of its filled states, over all its element's atoms, and its marks are the means around their 10% and 90% points. Its count includes its share of the bonds, so a formally empty shell has one too.", "Energies are from the Fermi level, and states are counted down to −12 eV, or −17 for Zr 4d. A shell may have gaps between its marks, so its centre is a mean and needn't be a level. Weight in a distant band can pull a mark far out, and the centre too.", "Densities of states are of both spins, and are converged to about 5%, except beside narrow peaks and in dips. Those at the Fermi level are averaged over about 0.1 eV, so beside a steep edge they take in its tail.", "The rest of the states lies in shells that aren't named, such as most elements' outer s, or in no orbital, as between the atoms. Most metals' empty p shells aren't projected on, so their neighbours' counts and shares take in part of that weight.", "The remaining notes are on the crystal's structure and ground state.", "r²SCAN can give a metal moments that are too large, or that the real one lacks, and can choose the wrong order."], "values": {"filled_shells": {"Zr 4d": {"electrons_per_atom": 3.0, "centre_eV": -3.02, "lower_mark_eV": -5.0, "upper_mark_eV": -0.7}, "Ni 3d": {"electrons_per_atom": 8.8, "centre_eV": -1.65, "lower_mark_eV": -3.4, "upper_mark_eV": -0.7}, "Rh 4d": {"electrons_per_atom": 8.4, "centre_eV": -2.59, "lower_mark_eV": -4.6, "upper_mark_eV": -0.8}, "Pd 4d": {"electrons_per_atom": 9.2, "centre_eV": -3.6, "lower_mark_eV": -4.9, "upper_mark_eV": -1.5}}, "states_at_the_fermi_level_per_eV_per_atom": 0.65, "mean_states_per_eV_per_atom_in_ranges_from_the_fermi_level": {"−1.5 to 0 eV": 1.35, "−0.3 to 0 eV": 0.59, "0 to 0.3 eV": 0.54, "0 to 1.5 eV": 0.27}, "shares_at_the_fermi_level_percent": {"Ni 3d": 43, "Rh 4d": 25, "Pd 4d": 14, "Zr 4d": 8, "the rest": 10}, "states_at_the_fermi_level_per_eV_per_atom_of_its_element": {"Zr 4d": 0.2, "Ni 3d": 1.11, "Rh 4d": 0.66, "Pd 4d": 0.38}}, "structure": {"cell": {"a": 3.818, "b": 3.841, "c": 4.02}, "sites": [["Zr", "1a", 0, 0, 0], ["Ni", "1g", 0, 0.5, 0.5], ["Rh", "1f", 0.5, 0.5, 0], ["Pd", "1d", 0.5, 0, 0.5]], "relaxed_in": "r²SCAN", "starting_structure": "a calculated one from the Alexandria database"}, "ground_state": {"method": "r²SCAN", "program": "our DFT code", "energy_above_hull_meV_per_atom": 27, "magnetic_order": "ferromagnetic"}, "notes_on_the_results": {"notes": ["Within 1.5 eV of the Fermi level the density of states, per eV and atom and averaged over about 0.1 eV, is highest (2.13) at the lower end of that range. Within 1.5 eV of the Fermi level it is lowest (0.049) at +0.85 eV."]}, "run_times": {"this_property": ["Our DFT code, r²SCAN single point with density of states (4 atoms, 9×9×9 k-mesh, 4,624-point k-mesh for the density of states, spin-polarised): 33 s on 16 vCPUs (AMD EPYC)."]}}